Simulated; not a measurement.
{"formula": "VIrPtZn", "space_group": "P4mm", "property": "altermagnetism and spin splitting", "method": {"name": "r²SCAN", "program": "dft", "known_error": "Its classing of a given order agreed with a second analysis for all 137 antiferromagnets in our tests, so it is as sure as the calculated order and structure."}, "notes": ["The values leave out spin–orbit coupling.", "The remaining notes are on the crystal's structure and ground state.", "r²SCAN can give a metal moments that are too large, or that the real one lacks, and can choose the wrong order."], "values": {"is_altermagnet": false, "largest_spin_moment_within_a_sphere_μB": 0.99}, "structure": {"cell": {"a": 2.808, "c": 7.106}, "sites": [["V", "1a", 0, 0, 0], ["Ir", "1b", 0.5, 0.5, 0.2287], ["Pt", "1b", 0.5, 0.5, 0.7385], ["Zn", "1a", 0, 0, 0.4825]], "relaxed_in": "r²SCAN", "starting_structure": "a calculated one from the Alexandria database"}, "ground_state": {"method": "r²SCAN", "program": "dft", "energy_above_hull_meV_per_atom": 47, "magnetic_order": "antiferromagnetic"}, "notes_on_the_results": {"notes": ["In the calculated order, spins are parallel out to 6.28 Å, and opposed in all of the V–V pairs at 7.11 Å and in all at 7.64 Å. The real crystal's pattern can be another.", "It isn't an altermagnet, since a translation takes one spin's atoms to the other's, which makes the two spins' bands the same at every k-point. None of the orders that were searched is one."]}}